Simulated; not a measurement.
{"formula": "C8H12IN3", "space_group": "P-1", "property": "refractive index and optical absorption", "method": {"name": "r²SCAN+rVV10 by independent particles, moved to HSE06's gap, without excitons, local fields, phonons or spin–orbit coupling", "program": "dft", "known_error": "In our tests on three crystals of molecules or rare-gas atoms the refractive index was 6 to 9% too high, partly because their relaxed cells are denser than the measured ones."}, "notes": ["Local fields, which are strong in a molecule or a molecular ion, would lower the index most along its bonds, and can halve the birefringence. If p, d or f levels of I form a band edge, spin–orbit coupling mixes them, which can brighten a weak or forbidden transition, though not one that parity forbids, and can shrink the spread between polarisations.", "The onsets rest on HSE06's gap, which is too narrow in such crystals, and leave out excitons, which lower a real edge and so take back much of that error, or reverse it. In our two tests, that gap lay 0.3 and 0.4 eV above the measured edge of absorption.", "Coordinates of k are in the reciprocal axes of the conventional cell.", "The remaining notes are on the crystal's structure and ground state.", "In a crystal of molecules, the gap in r²SCAN+rVV10 was typically 35 to 45% narrower than by G₀W₀ in our tests.", "With spin–orbit coupling a gap in r²SCAN+rVV10 is usually too narrow, so it needn't be nearer the real one than the gap without."], "caution": "Some of these results are doubtful; see the notes after them.", "structure": {"cell": {"a": 7.733, "b": 7.793, "c": 8.925, "alpha": 88.33, "beta": 86.18, "gamma": 75.65}, "sites": [["C", "2i", 0.0404, 0.1817, 0.0712], ["C", "2i", 0.0419, 0.7896, 0.6877], ["C", "2i", 0.1882, 0.1184, 0.1502], ["C", "2i", 0.2459, 0.0941, 0.4262], ["C", "2i", 0.2918, 0.3822, 0.74], ["C", "2i", 0.2843, 0.6742, 0.8605], ["C", "2i", 0.3082, 0.4766, 0.8848], ["C", "2i", 0.3353, 0.1928, 0.7654], ["H", "2i", -0.0211, 0.8078, 0.0477], ["H", "2i", 0.1198, 0.7531, 0.5828], ["H", "2i", 0.1606, 0.1259, 0.5286], ["H", "2i", 0.1558, 0.4213, 0.7008], ["H", "2i", 0.2132, 0.4518, 0.9738], ["H", "2i", 0.3258, 0.0621, 0.1145], ["H", "2i", 0.3117, 0.9531, 0.4238], ["H", "2i", 0.311, 0.7349, 0.9621], ["H", "2i", 0.3443, 0.1732, 0.4181], ["H", "2i", 0.3743, 0.7026, 0.7692], ["H", "2i", 0.385, 0.4118, 0.6508], ["H", "2i", 0.4424, 0.4237, 0.923], ["N", "2i", 0.1013, 0.7625, 0.8254], ["N", "2i", 0.1332, 0.1381, 0.2997], ["N", "2i", 0.3696, 0.0421, 0.79], ["I", "2i", 0.2119, 0.6117, 0.3036]], "relaxed_in": "r²SCAN+rVV10", "starting_structure": "a measured one from the Crystallography Open Database"}, "values": {"refractive_index_at_long_wavelengths": 1.69, "electronic_permittivity": 2.87, "refractive_index_at_589_nm": 1.72, "refractive_index_at_589_nm_by_polarisation": {"at 29° from b": 1.67, "at 25° from c": 1.73, "at 47° from a": 1.78}, "birefringence_at_long_wavelengths": 0.103, "birefringence_at_589_nm": 0.111, "abbe_number": 32, "onset_of_direct_absorption_at_1_per_μm_eV": 4.53, "onset_above_band_gap_eV": 0.06, "onset_of_direct_absorption_at_10_per_μm_eV": 5.87, "direct_absorption_at_589_nm_per_μm": 0, "efficiency_of_an_ideal_solar_cell_0.5_μm_thick_by_direct_absorption_percent": 0.0}, "ground_state": {"method": "r²SCAN+rVV10", "program": "dft", "energy_above_hull_meV_per_atom": 191, "magnetic_order": "none"}, "notes_on_the_results": {"notes": ["Every transition is moved up by 0.80 eV, which makes the least direct gap 4.52 eV, as in HSE06. The band gap in HSE06 is 4.46 eV, and without phonons nothing is absorbed between the two.", "The transition across r²SCAN+rVV10's least direct gap, at the zone-boundary point k = (0.5, 0, 0.5), is weak: its Kane energy 2|p|²/m is 0.13 eV, as a mean over polarisations. The first transition at that point whose mean Kane energy is 1 eV or more lies 1.65 eV higher.", "Some polarisation reaches 1 per μm at 4.52 eV, and at 4.69 eV all of them do, a spread of 0.17 eV. The first polarisation lies at 36° from c and the last at 40° from b, 49° apart.", "Up to 12 eV, the mean ε₂, smoothed by 0.1 eV, has 5 peaks, of which the lowest in energy and the most prominent are 0.45 at 4.8 eV, 3.6 at 7.1 eV, 3.0 at 8.2 eV and 4.9 at 9.0 eV.", "Spin–orbit coupling, which is left out, narrows the least direct gap by 0.25 eV, and may move the onsets by as much."]}, "run_times": {"this_property": ["HSE06 single point with band energies (48 atoms, 12 k-points, bands at 6 k-points): 14 s on 16 vCPUs (AMD EPYC).", "r²SCAN+rVV10 single point with independent-particle optics (48 atoms, 36 k-points, 18-point k-mesh for the optics, 198 bands, k·p interpolation between the k-points): 51 s on 16 vCPUs (Intel Xeon).", "r²SCAN+rVV10 single point with independent-particle optics (48 atoms, 36 k-points, 1 k-point for the optics, 75 empty bands): 17 s on 16 vCPUs (AMD EPYC).", "Together these used 22 vCPU-minutes."]}}